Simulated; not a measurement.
{"formula": "Ca6RuTe2", "space_group": "P-62m", "property": "magnetic moments under pressure", "method": {"name": "r²SCAN+rVV10, from cells of slightly less and more volume with the shape and atoms relaxed, at 0 K", "program": "dft", "known_error": "In our tests of r²SCAN on three strongly magnetic metals, the net moment's fall with pressure was within 12% of the measured one in two of them, but three times too small in YFe₂, and in 29 crystals whose d ln m/d ln V was 1 or more, another meta-GGA found no magnetic order in half, and typically differed by a factor of two in the rest."}, "notes": ["The values leave out spin–orbit coupling."], "caution": "Some of these results are doubtful; see the notes after them.", "structure": {"cell": {"a": 8.308, "c": 4.431}, "sites": [["Ca", "3f", 0.3942, 0, 0], ["Ca", "3g", 0.7649, 0, 0.5], ["Ru", "1a", 0, 0, 0], ["Te", "2d", "1/3", "2/3", 0.5]], "relaxed_in": "r²SCAN+rVV10", "starting_structure": "a calculated one from the Alexandria database"}, "values": {"log_moment_slope_with_log_volume": 1.89, "hydrostatic_bulk_modulus_GPa": 36.8}, "ground_state": {"method": "r²SCAN+rVV10", "program": "dft", "energy_above_hull_meV_per_atom": 118, "magnetic_order": "ferromagnetic", "kind_of_order_is_decided_in_this_method": false}, "notes_on_the_results": {"notes": ["With 2% less and more volume (steps of 0.02 in ln V), and the shape and atoms relaxed, in the same magnetic order, the pressure changes by +0.77 and −0.70 GPa, which is a bulk modulus of 36.8 GPa. Each 1% of volume changes a by 0.31% and c by 0.38%.", "The integral of the spin density's size, which is 0.13 μB per atom, changes by −2.89% when squeezed and by +4.67% when stretched, so d ln m/d ln V is 1.89. The net moment changes by −0.037 and +0.055 μB per formula unit.", "Its elastic constants didn't settle whether the structure is mechanically stable, and these results are for it with its symmetry kept.", "The remaining notes are on the crystal's structure and ground state.", "The magnetic order is undecided, since the lowest states are too close to rank with confidence. DFT often gives a metal weak moments that the real one lacks, so this one's may not be real."]}, "run_times": {"this_property": ["r²SCAN+rVV10 relaxation in a fixed cell, 5 runs (9 atoms, 396 k-points, spin-polarised): from 35 s (1 step) to 83 s (3 steps) on 16 vCPUs (Intel Xeon), summing to 4.8 min."]}}